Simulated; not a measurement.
{"property": "local vibrational modes of a defect", "host": "bulk 2H-WSe₂", "formula": "WSe2", "defect": "Nb on a site of W paired with P on a site of Se", "symbol": "Nb_W–P_Se", "charge": "0", "space_group_of_the_host": "P6_3/mmc", "series": ["Local modes of P on a site of Se paired with another defect, in bulk 2H-WSe₂", "Local modes of Nb_W–P_Se in bulk 2H-WSe₂, by charge", "Local modes of Nb_W–P_Se(0) across hosts"], "method": "Every value is calculated by DFT, and not measured, in the plane-wave PAW program VASP 6.6.1, and is in the meta-GGA r²SCAN unless it's under another method's name. The cell has 72 sites, on the measured lattice (Schutte et al., Journal of Solid State Chemistry, 1987, doi:10.1016/0022-4596(87)90057-0), with one mean-value k-point, a cutoff of 500 eV and the PAW files Nb_sv_GW, P_GW, Se_GW and W_sv_GW. Each run began with a rough one in PBEsol. The form and spin that it starts from were the lowest at this charge in HSE06, in a search of many sites, shapes and spins in our DFT code, on an earlier build, in which this charge is stable for some Fermi levels. That leaves out states whose carrier spreads into the host's bands. Such a search misses a lower form in about 4% of cases. r²SCAN relaxed that start, and moved the light atom (P#1) by ±0.02 Å along three axes. The other force constants began as the perfect supercell's in r²SCAN, with guessed springs for new bonds. Those that a local mode needs were then calculated, by further moves along it, until at least 95% of it lay along calculated moves. That analysis is by our own code. To compare methods, the screened hybrid HSE06 and the GGAs PBEsol and RPBE were each set to relax the defect in that cell, and to move it there along the highest of those modes, up to three (only the highest of a degenerate set), allowing for a small change in their shape. All keep that one lattice. Each method's own would change its values. There is no dispersion term, spin–orbit coupling, temperature or zero-point expansion of the lattice.", "lab_check": "For modes of heavier atoms, r²SCAN passed a check against 45 measured lines in semiconductors, with none in an oxide. It found no mode for one. Its harmonic values of the rest were 2.0% off on average and 9% at worst, and its changes between defects in one host were 8% off, with the right sign in 269 of the 270 that were over 3%. HSE06 was about 2% off, and PBEsol and RPBE 3 to 4% too low. Over both H and heavier atoms, 45 isotope shifts were 4.6% off. Most of the measured lines were read in abstracts, reviews and tables, and no mode in a gap of the host's bands was among them.", "known_error": "In 95 defects in oxides, nitrides and other crystals with wide gaps, a cell of about twice this size changed local modes by 0.5% on average and 2.6% at most, but for one that relaxed otherwise. A 2×2×2 k-mesh changed those of about 120 defects by 0.2% on average and 3% at most. Harder PAW files at 950 eV changed 115 defects' modes by 0.5% on average and 7% at most. Moving every atom changed three defects' by at most 0.2%. A mode near a band's edge can count as local in one cell and not in another, and one can be missed if it's weakly localised, above all in a gap, or if it lies mostly on a displaced neighbour. Under 1,000 cm⁻¹ HSE06's values, which come from its forces, are now and then rough. ", "definitions": "A local mode here lies outside the perfect crystal's phonon bands (over 1% above their top, or in a gap and 2.5% clear of them), and has at least 30% of its kinetic energy on the light atoms and their neighbours. The defect's other atoms may have modes of their own, which are given apart, and only where they were calculated and lie over 2% above the bands. The point group is that of the atoms within about 3 Å of the defect, to 0.05 Å. Modes that it makes degenerate are given as one, at their mean, since the cell's shape and its k-points can split them, and can lower the point group too. Wavenumbers are harmonic unless they're called anharmonic, and are for each element's commonest isotope. Whether a mode shows in infrared absorption or Raman scattering isn't calculated. A light atom's force constants and own wavenumbers are with every other atom held, along its three principal axes, and aren't lines of a spectrum. Its quartiles are those of the wavenumbers among which its kinetic energy along that axis is shared once all atoms move. Inside the host's bands these are rough, since they rest mostly on the perfect crystal's force constants, and are no sharp lines. A small v is a vacancy.", "structure_in_r²SCAN": {"shape": "One Nb lies on a 6-fold site of W, with 1 P at 2.42 Å, 5 Se at 2.55 to 2.59 Å and 2 W at 3.28 to 3.29 Å. One P lies on a 3-fold site of Se, with 2 W at 2.37 Å and 1 Nb at 2.42 Å. Those two atoms are 2.42 Å apart.", "point_group": "Cs", "atoms_Å": {"P#1": "0.000 0.000 0.000", "W#2": "0.010 1.859 1.469", "W#3": "-1.611 -0.935 1.473", "Nb#4": "1.676 -0.961 1.455"}, "largest_force_left_eV/Å": 0.005}, "electrons_in_r²SCAN": {"net_spin_μB": 0, "least_gap_within_one_spin_at_the_k_point_eV": 0.39, "energies_of_other_net_spins_above_it_unrelaxed_eV": {"2 μB": 0.28}}, "top_of_the_host's_phonon_bands_in_r²SCAN": "313 cm⁻¹, from the force constants of a perfect cell of 120 sites. Those lack the long-range field of the longest longitudinal optical waves, which may lie higher, or in a gap. Without that field a gap among the optical bands can also close, and a mode in it then isn't listed.", "local_modes": [{"r²SCAN_wavenumber_cm⁻¹": 379, "degeneracy": 1, "lies": "21% above the host's phonon bands", "shares_of_its_kinetic_energy": {"P#1": 0.83, "Nb#4": 0.1, "W#2": 0.03, "W#3": 0.03}, "moves_for_a_longest_of_1": {"P#1": "-0.80 0.56 0.22", "W#2": "0.03 -0.06 -0.05", "W#3": "0.06 -0.01 -0.04", "Nb#4": "0.13 -0.08 0.13"}, "changes_of_bonds_with_those_moves": {"P#1–W#2": -0.65, "P#1–W#3": -0.52, "P#1–Nb#4": 0.84}, "direction_of_P#1's_move": "77° from the c axis", "by_method_cm⁻¹": {"r²SCAN": 379, "HSE06": 385, "PBEsol": 368, "RPBE": 367}, "methods'_range_as_%_of_their_mean": 4.8}, {"r²SCAN_wavenumber_cm⁻¹": 365, "degeneracy": 1, "lies": "16% above the host's phonon bands", "shares_of_its_kinetic_energy": {"P#1": 0.79, "Nb#4": 0.1, "W#2": 0.08}, "moves_for_a_longest_of_1": {"P#1": "-0.46 -0.49 -0.74", "W#2": "0.01 0.11 0.07", "Nb#4": "0.15 -0.06 0.13"}, "changes_of_bonds_with_those_moves": {"P#1–W#2": 0.97, "P#1–Nb#4": 0.78}, "direction_of_P#1's_move": "43° from the c axis", "by_method_cm⁻¹": {"r²SCAN": 365, "HSE06": 367, "PBEsol": 355, "RPBE": 352}, "methods'_range_as_%_of_their_mean": 4.2}, {"r²SCAN_wavenumber_cm⁻¹": 360, "degeneracy": 1, "lies": "15% above the host's phonon bands", "motion": "It mainly stretches W#3–P#1.", "shares_of_its_kinetic_energy": {"P#1": 0.83, "W#3": 0.09, "Nb#4": 0.05}, "moves_for_a_longest_of_1": {"P#1": "0.38 0.70 -0.60", "W#3": "-0.09 -0.06 0.08", "Nb#4": "0.08 -0.08 0.09"}, "changes_of_bonds_with_those_moves": {"P#1–W#2": -0.2, "P#1–W#3": 1.05, "P#1–Nb#4": 0.51}, "direction_of_P#1's_move": "53° from the c axis", "by_method_cm⁻¹": {"r²SCAN": 360, "HSE06": 364, "PBEsol": 350, "RPBE": 347}, "methods'_range_as_%_of_their_mean": 4.9}], "light_atoms_in_r²SCAN": [{"atom": "P#1", "neighbours_Å": {"W#2": 2.369, "W#3": 2.374, "Nb#4": 2.419}, "principal_axes": [{"axis": "-0.67 0.61 0.43", "force_constant_eV/Å²": 14.4, "own_wavenumber_cm⁻¹": 356, "quartiles_cm⁻¹": [380, 380, 380]}, {"axis": "-0.67 -0.74 0.01", "force_constant_eV/Å²": 13.5, "own_wavenumber_cm⁻¹": 344, "quartiles_cm⁻¹": [360, 360, 360]}, {"axis": "-0.33 0.28 -0.90", "force_constant_eV/Å²": 12.0, "own_wavenumber_cm⁻¹": 325, "quartiles_cm⁻¹": [260, 360, 360]}]}], "bonds_by_method_Å": {"mean from P#1 to W#2 and W#3": {"r²SCAN": 2.372, "HSE06": 2.362, "PBEsol": 2.378, "RPBE": 2.388}}, "host_crystal": {"primitive_cell_Å": ["3.2820 0.0000 0.0000", "-1.6410 2.8423 0.0000", "0.0000 0.0000 12.9600"], "supercell_matrices": {"72 sites": [[-2, 2, 0], [-4, -2, 0], [1, 0, 1]]}}, "run_times": ["r²SCAN relaxation, force constants and local modes, in VASP, in the small cell (72 atoms): 4,114 s on 16 vCPUs (Intel Xeon).", "HSE06 relaxation and displacements, in VASP, in the small cell (72 atoms): 6,184 s on 32 vCPUs (AMD EPYC).", "PBEsol relaxation and displacements, in VASP, in the small cell (72 atoms): 495 s on 16 vCPUs (Intel Xeon).", "RPBE relaxation and displacements, in VASP, in the small cell (72 atoms): 547 s on 16 vCPUs (Intel Xeon).", "r²SCAN single point at another spin, in VASP, in the small cell (72 atoms): 159 s on 32 vCPUs (AMD EPYC)."]}